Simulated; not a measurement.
{"property": "binding of a point defect to a dislocation", "host": "BAs", "host_structure": "zinc-blende", "dislocation": "30° Shockley partial", "burgers_vector": "1/6⟨112⟩, 1.95 Å long", "line": "⟨110⟩", "glide_plane": "{111}", "core": "As core", "form": "glide set, with its core atoms paired along the line", "defect": "interstitial Ni", "series": ["Interstitials at the 30° Shockley partial (As core) in BAs, by defect", "Interstitial Ni at the dislocations of BAs, by dislocation"], "definition": "The defect's energy in the perfect crystal less that at its best place found at the core, each over the same cell without it, so that a positive value means attraction. The defect is defined by the atoms added and removed, and may take any shape. The main value has the Fermi level at the middle of each method's own gap, and on each side the charge that HSE06 makes stable there, among those found. The cores' own bands keep their filling.", "cell": "A periodic cell of 576 atoms, 13.5 Å long along the line, has two straight dislocations of opposite sign, joined by a ribbon of intrinsic stacking fault. Each lies 16 Å from the nearest other, and the cell was strained to cancel its mean stress, except along the line. The two cores are chemically unlike, and can carry opposite charges, which shifts each one's electrostatic potential. One dislocation takes the defect.", "method": "Plane-wave PAW DFT in our DFT code, at 0 K, with no vibrations or spin–orbit coupling. Every run has a cutoff of 330 eV (the middle of its fade, and below the program's default for many elements), with our DFT code's larger frozen core for As, and Gaussian smearing of 0.01 eV. r²SCAN relaxed the structures, at its own lattice. The values in HSE06 and a dielectric-dependent r²SCAN hybrid (10.7% exact exchange, which is 1/ε∞ in r²SCAN) are single points on those. Each supercell's energy follows our DFT code's search for lower electronic states, magnetic ones included. The reference is a perfect supercell of 576 atoms with the same length along the line. Forces are under 0.02 eV/Å, at the k-point (¼, ¼, ¼). Charged cells have Kumagai and Oba's correction, with r²SCAN's static permittivity (a mean of 9.4), and the two cells are aligned by the potential at the atoms farthest from the cores. A charge counts only where our own test finds its carriers bound to the defect, and not spread through the cell or along a core. A carrier that only a hybrid's own relaxation would trap is missed.", "search": "At the core the learned potential PET-OMat made 96 relaxations, from unlike hollows and other places and from random leaps. At each charge of the main search another learned potential relaxed 76 starts. In 160 more in all, the interstitial had changed places with a near atom. DFT relaxed 24 structures: the lowest of those, and at other charges its own lowest, and some for their likeness to the crystal's best. The perfect crystal was searched likewise, with 4 in DFT.", "known_errors": "This kind of calculation missed its small check against measurements. In Si, r²SCAN binds neutral O 44% and neutral B 90% more strongly than measured, and neutral Au 53% more weakly, though measurements average over sites. A weaker check of sites, mostly against images of nitride alloys, passed with 9 of 10: in eight cases in GaN, AlN and diamond (four from one experiment) r²SCAN puts the solute on the observed side of the core, as its size alone would, and in GaN it picks the dislocation that gathers more Al, but not the one that gathers more Mg. Binding energies in other hosts, and the charge levels, are unchecked. In 15 repeats, a cell with 1.8 times the atoms changed r²SCAN's binding by 0.025 eV (3%) on average, and by up to 0.08 eV (20%) for a charged dopant in GaAs. In 5, a longer line changed it by 0.016 eV (1%) on average. In 29 random cases, two searches from different seeds, one twice as wide and neither with exchanges of atoms, gave main values within 0.05 eV in 25. For a vacancy and an interstitial in SiC they differed by 0.6 and 0.7 eV (19 and 66%). In 6 cases the energy at some charge differed by over 0.1 eV, so the other charges and the levels are less sure. On 67 bindings in 14 semiconductors, r²SCAN in VASP differed by 0.024 eV (2%) on average, and at most by 0.18 eV (43%), for Cu in InP. That leaves out five in which VASP ended in another spin state, and those in which it gave no value. In 58 tests of r²SCAN, PBEsol and RPBE on small cells, these settings gave forces within 0.5% of those at 600 eV with the default cores.", "doubts": ["A charged defect's binding here includes the electrostatic potential of a charged line, which depends on the distance to the other core, and in a real crystal on its screening.", "Some of these results are doubtful; see the notes after them."], "charge": {"at_the_core": -1, "in_the_perfect_crystal": 0}, "binding_energy_eV": {"r²SCAN": 0.87, "HSE06": 0.6, "dielectric-dependent r²SCAN hybrid": 0.81}, "agreement": "All find attraction. They span 0.27 eV, or 36% of their mean size.", "by_charge": {"+2": {"r²SCAN at the core": "leaves holes in a band", "r²SCAN in the perfect crystal": "not calculated"}, "+1": {"r²SCAN at the core": "leaves holes in a band", "r²SCAN in the perfect crystal": "4 B + 6 As at 2.11–2.48 Å, 1.0 μB, and metastable, as freeing carriers to a band gains 0.11 eV"}, "0": {"r²SCAN at the core": "3 B + 4 As at 1.99–2.48 Å, 0.0 μB", "r²SCAN in the perfect crystal": "4 B + 6 As at 2.11–2.46 Å, 0.0 μB", "binding_eV": {"r²SCAN": 0.8, "HSE06": 0.6}}, "−1": {"r²SCAN at the core": "3 B + 4 As at 2.00–2.48 Å, 1.0 μB", "r²SCAN in the perfect crystal": "not calculated"}, "−2": {"r²SCAN at the core": "3 B + 2 As at 2.03–2.37 Å, 0.0 μB", "r²SCAN in the perfect crystal": "leaves electrons in a band"}}, "charge_levels": {"about": "Transitions between the charges that count, in eV above the perfect crystal's valence edge, so with no shallow, hydrogen-like ones. HSE06 has only the charges that r²SCAN makes stable, or nearly so, in or near its gap, at the core or in the crystal. The core's are given only within the window in which the clean core stays neutral, as judged by the clean array's bands and by opening a bond to trap two carriers.", "r²SCAN": {"crystal's_gap": 1.4, "in_the_perfect_crystal": "none found", "window": [0.11, 0.7], "at_the_core": {"0/−1": 0.63}, "binding_eV_with_the_Fermi_level_at_the_window's_ends": [0.8, 0.87]}, "HSE06": {"crystal's_gap": 1.84, "in_the_perfect_crystal": {"+1/0": 0.25}, "window": [0.12, 1.16], "at_the_core": {"0/−1": 0.92, "−1/−2": 1.04}, "binding_eV_with_the_Fermi_level_at_the_window's_ends": [0.47, 0.96]}}, "by_place": {"about": "r²SCAN's binding at each unlike place that it relaxed, with the charge 0 there and in the perfect crystal.", "columns": ["x from the core's middle (Å)", "y", "the clean site's volume (% over the crystal's)", "nearest atoms", "binding (eV)"], "rows": [[0.9, 0.4, 5.2, "3 B + 4 As at 1.99–2.48 Å", 0.8], [0.9, 0.8, 3.5, "3 B + 4 As at 2.04–2.54 Å", 0.8], [0.0, 0.9, 5.9, "3 B + 3 As at 1.99–2.36 Å", 0.78], [0.3, 2.8, 4.1, "1 B + 4 As at 1.93–2.32 Å", 0.73], [-0.8, -1.8, 1.8, "4 B + 5 As at 2.12–2.53 Å", 0.58], [-0.1, 3.4, 4.6, "3 B + 3 As at 1.96–2.41 Å", 0.54]]}, "structures_in_r²SCAN": {"about": "Of the main states. Atoms are given in Å from the guest, with z along the line, and at the core y normal to {111}. The crystal's nearest neighbours are 2.07 Å apart. An interstitial's clean site is the six nearest atoms of the clean cell. A Löwdin charge depends on its basis, and suits only a comparison of the two places.", "clean_core": {"period_ang": 6.77, "in_6.77_ang_of_line": {"rings_of_3_4_5_or_7_atoms": {"5": 3}, "atoms_without_their_four_usual_neighbours": {"As bonded to 1 As and 3 B": 2}}, "shortest_and_longest_bonds_ang": {"B–As": [2.01, 2.19], "As–As": [2.6, 2.6]}, "least_and_greatest_bond_angle_deg": [93, 125]}, "at_the_core": {"ang_from_the_core's_middle": 0.9, "side": "level with its middle", "clean_site's_Voronoi_volume_percent_over_the_crystal's": 5.2, "electron's_potential_energy_at_the_clean_site_over_the_far_atoms'_eV": -0.41, "nearest_atoms": "3 B + 4 As at 2.00–2.48 Å", "host_atoms_that_moved_over_0.3_bonds": 1, "Lowdin_charge_e": 0.65, "moment_added_to_the_cell_muB": 1.0, "guest's_Hirshfeld_moment_muB": 0.21, "charge_correction_eV": 0.09, "atoms": ["Ni 0.00 0.00 0.00", "B 0.96 -0.33 1.72", "B 0.84 -0.25 -1.88", "As 1.98 -1.08 -0.02", "As -0.98 -1.17 -1.73", "As 0.72 1.76 1.33", "As -0.92 -1.14 1.88", "B -0.45 2.37 -0.57", "As 0.64 1.78 -2.19", "B -2.74 -0.30 -1.19", "As -2.48 1.76 -0.88", "B -2.70 -0.29 2.25", "B -0.92 -3.18 -1.51", "B 1.97 -3.13 0.03"]}, "in_the_perfect_crystal": {"nearest_atoms": "4 B + 6 As at 2.11–2.46 Å", "host_atoms_that_moved_over_0.3_bonds": 0, "Lowdin_charge_e": 0.64, "moment_added_to_the_cell_muB": 0.0, "relaxation_volume_from_the_cell's_pressure_ang3": 8.0, "atoms": ["Ni 0.00 0.00 0.00", "B 1.00 -0.71 -1.72", "B -2.00 -0.71 0.01", "B 0.00 2.12 0.01", "B 1.00 -0.71 1.73", "As -1.00 -1.42 -1.73", "As 1.01 1.42 -1.73", "As -2.01 1.42 0.01", "As 2.01 -1.42 0.01", "As -1.00 -1.42 1.74", "As 1.01 1.42 1.74"]}}, "notes_on_the_results": {"doubts": ["In r²SCAN the clean cell would itself take up charge at that Fermi level, so the neutral line isn't the true reference there.", "Our DFT code warned of gap_may_close in HSE06 and the dielectric-dependent r²SCAN hybrid."]}, "run_times": ["r²SCAN relaxation of the host alone in the dipole's cell, with a search for lower electronic states, in our DFT code (576 atoms): 33 s on one H100.", "a search of a defect's sites and shapes, with the learned potential PET-OMat, 2 runs (576 atoms): 261 to 607 s each on 16 vCPUs (AMD EPYC 9755).", "r²SCAN relaxation of the defect in the dipole's cell, with a search for lower electronic states, in our DFT code, 24 runs (577 atoms): 28 to 54 s each on one H100.", "relaxations with a learned potential, and not DFT, 13 runs (577 atoms): 5 to 33 s each on one shared H100.", "r²SCAN relaxation of the host after the guest has left, in the dipole's cell, with a search for lower electronic states, in our DFT code, 2 runs (576 atoms): 21 to 26 s each on one H100.", "HSE06 single point of the defect in the dipole's cell, with a search for lower electronic states, in our DFT code, 4 runs (577 atoms): 53 to 55 s each on one H100.", "HSE06 single point of the host alone in the dipole's cell, with a search for lower electronic states, in our DFT code (576 atoms): 39 s on one H100.", "r²SCAN relaxation of carriers that the clean core traps, in the dipole's cell, with a search for lower electronic states, in our DFT code, 2 runs (576 atoms): 25 to 28 s each on one H100.", "HSE06 single point of carriers that the clean core traps, in the dipole's cell, with a search for lower electronic states, in our DFT code (576 atoms): 38 s on one H100.", "dielectric-dependent r²SCAN hybrid single point of the defect in the dipole's cell, with a search for lower electronic states, in our DFT code (577 atoms): 60 s on one H100.", "dielectric-dependent r²SCAN hybrid single point of the host alone in the dipole's cell, with a search for lower electronic states, in our DFT code (576 atoms): 48 s on one H100.", "r²SCAN relaxation of the host alone in the perfect supercell, with a search for lower electronic states, in our DFT code (576 atoms): 20 s on one H100.", "r²SCAN relaxation of the defect in the perfect supercell, with a search for lower electronic states, in our DFT code, 4 runs (577 atoms): 30 to 45 s each on one H100.", "HSE06 single point of the defect in the perfect supercell, with a search for lower electronic states, in our DFT code, 2 runs (577 atoms): 46 to 217 s each on one H100.", "HSE06 single point of the host alone in the perfect supercell, with a search for lower electronic states, in our DFT code (576 atoms): 38 s on one H100.", "dielectric-dependent r²SCAN hybrid single point of the defect in the perfect supercell, with a search for lower electronic states, in our DFT code (577 atoms): 61 s on one H100.", "dielectric-dependent r²SCAN hybrid single point of the host alone in the perfect supercell, with a search for lower electronic states, in our DFT code (576 atoms): 47 s on one H100."]}